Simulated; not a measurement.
{"formula": "La3ScP5", "space_group": "P6_3/mcm", "property": "relaxed structure and formation energy", "method": {"name": "r²SCAN", "program": "dft", "known_error": "On compounds other than oxides and halides in our tests, it missed measured formation enthalpies by 0.06 eV per atom and volumes by 1.6% on average. Its competing phases and elements may have used any of our builds. Put on one zero, their energies agreed within 0.13 meV per atom in nine of ten, but about one magnetic run in fifty ended in another state."}, "notes": ["A learned potential took the relaxation's first steps, and DFT finished it. No distortion of lower symmetry was looked for, except any that an order of spins or orbitals brings, so the crystal may be unstable against one.", "The hull is built from a list of measured and predicted phases of these elements, in the same method. Most of those were relaxed by a learned potential and then loosely by DFT, which in a few left the potential's cell as it was.", "In our tests the cohesive energies of 22 transition metals missed by 0.4 eV per atom on average, and a compound carries its elements' errors in proportion.", "The states at the Fermi level are averaged over about 0.1 eV.", "A label such as P1 counts that element's sites, in the structure's order.", "Our list of phases has no other structure of this formula, so none was compared."], "structure": {"cell": {"a": 8.839, "c": 5.909}, "sites": [["La", "6g", 0.3815, 0, 0.25], ["Sc", "2b", 0, 0, 0], ["P", "4d", "1/3", "2/3", 0], ["P", "6g", 0.7513, 0, 0.25]], "relaxed_in": "r²SCAN", "before_relaxation": {"source": "a guess, made by putting other elements into another crystal's structure, and relaxing or resizing it with learned potentials", "space_group": "P6_3/mcm", "cell": {"a": 8.849, "c": 5.931}, "sites": [["La", "6g", 0.3837, 0, 0.25], ["Sc", "2b", 0, 0, 0], ["P", "4d", "1/3", "2/3", 0], ["P", "6g", 0.7499, 0, 0.25]]}}, "values": {"formation_energy_eV_per_atom": -1.444, "energy_above_hull_meV_per_atom": 167, "cohesive_energy_eV_per_atom": 5.08, "band_gap_eV": 0.0, "states_at_fermi_level_per_eV_per_atom": 0.27, "unenhanced_sommerfeld_coefficient_mJ_per_K2_per_mol_of_atoms": 0.65, "density_g_per_cm3": 5.12, "volume_Å3_per_atom": 22.21, "magnetic_order": "none", "dimensions_of_bonding": 3, "is_polar": false, "nearest_neighbours_Å": {"Sc–P": 2.65, "P–P": 2.95, "La–P": 2.96}, "neighbours": {"La": "9 P at 2.96 to 3.27 Å and 2 La at 3.62 Å", "Sc": "6 P at 2.65 Å and 2 Sc at 2.95 Å [ScP₆ octahedron]", "P1": "2 P at 2.95 Å and 6 La at 3.13 Å", "P2": "2 Sc at 2.65 Å (68° apart) and 5 La (2 at 2.96, 2 at 3.18 and 1 at 3.27 Å)"}, "shortest_distances_of_other_pairs_Å": {"La–Sc": 3.68}, "lowest_mixture_of_other_formulas": [{"formula": "LaP", "space_group": "Fm-3m", "share_of_atoms": 0.444, "formation_energy_eV_per_atom": -1.823, "structure_is_from": "the Materials Project"}, {"formula": "LaP2", "space_group": "Cc", "share_of_atoms": 0.333, "formation_energy_eV_per_atom": -1.275, "structure_is_from": "the Materials Project"}, {"formula": "ScP", "space_group": "Fm-3m", "share_of_atoms": 0.222, "formation_energy_eV_per_atom": -1.693, "structure_is_from": "the Materials Project"}], "energy_above_that_mixture_meV_per_atom": 167}, "notes_on_the_results": {"notes": ["Through its 9 P, La shares faces with 10 La and 2 Sc, and corners with 8 La and 4 Sc. Through its 6 P, Sc shares faces with 6 La and 2 Sc, and corners with 12 La.", "The formation energy is relative to double hcp La, hcp Sc (ferromagnetic in r²SCAN, unlike the real metal; the moments lower that metal by about 40 meV per Sc atom) and black P (measured enthalpies usually start from red P or else from white P, which lies higher).", "The relaxed crystal is itself among the listed phases, one built by analogy with a form of La₃ScBi₅.", "No lower state came from starting with parallel spins.", "Its electrons could fill whole bands, but these overlap the next by at least 1.32 eV."]}, "run_times": {"relaxation_and_ground_state": ["The learned potential PET-MAD, first guess at the structure, which DFT may not use (18 atoms): 11 s on 4 vCPUs (AMD EPYC).", "r²SCAN single point, 4 runs (18 atoms): from 12 s (96 k-points, light settings) to 23 s (36 k-points, spin-polarised) on 4 vCPUs (AMD EPYC), summing to 76 s.", "r²SCAN single point (18 atoms, 324 k-points): 11 s on 16 vCPUs (AMD EPYC).", "r²SCAN relaxation, 2 runs (18 atoms): 14 s (175 k-points, 5 steps) and 20 s (324 k-points, 4 steps) on 16 vCPUs (AMD EPYC).", "r²SCAN single point with band energies (18 atoms, 175 k-points, bands at 78 k-points): 20 s on 16 vCPUs (AMD EPYC).", "Together these used 23 vCPU-minutes."]}}